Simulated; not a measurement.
{"formula": "Ca5Ag4Ge", "space_group": "P4/mmm", "property": "relaxed structure and formation energy", "method": {"name": "r²SCAN", "program": "dft", "known_error": "On alloys and other crystals with few anions or none in our tests, it missed measured formation enthalpies by 0.05 eV per atom and volumes by 1.5% on average. Its competing phases and elements may have used any of our builds. Put on one zero, their energies agreed within 0.13 meV per atom in nine of ten, but about one magnetic run in fifty ended in another state."}, "notes": ["A learned potential took the relaxation's first steps, and DFT finished it. No distortion of lower symmetry was looked for, except any that an order of spins or orbitals brings, so the crystal may be unstable against one.", "The hull is built from a list of measured and predicted phases of these elements, in the same method. Most of those were relaxed by a learned potential and then loosely by DFT, which in a few left the potential's cell as it was.", "In our tests the cohesive energies of 22 transition metals missed by 0.4 eV per atom on average, and a compound carries its elements' errors in proportion.", "The states at the Fermi level are averaged over about 0.1 eV.", "A label such as Ca1 counts that element's sites, in the structure's order.", "The formation energy is relative to fcc Ca, fcc Ag and diamond Ge.", "Our list of phases has no other structure of this formula, so none was compared."], "structure": {"cell": {"a": 3.653, "c": 18.546}, "sites": [["Ca", "1a", 0, 0, 0], ["Ca", "2g", 0, 0, 0.2005], ["Ca", "2g", 0, 0, 0.4049], ["Ag", "2h", 0.5, 0.5, 0.0992], ["Ag", "2h", 0.5, 0.5, 0.3006], ["Ge", "1d", 0.5, 0.5, 0.5]], "relaxed_in": "r²SCAN", "before_relaxation": {"source": "a calculated one from the Alexandria database", "space_group": "P4/mmm", "cell": {"a": 3.677, "c": 18.719}, "sites": [["Ca", "1a", 0, 0, 0], ["Ca", "2g", 0, 0, 0.2], ["Ca", "2g", 0, 0, 0.403], ["Ag", "2h", 0.5, 0.5, 0.0998], ["Ag", "2h", 0.5, 0.5, 0.2995], ["Ge", "1d", 0.5, 0.5, 0.5]]}}, "values": {"formation_energy_eV_per_atom": -0.351, "energy_above_hull_meV_per_atom": 73, "cohesive_energy_eV_per_atom": 2.93, "band_gap_eV": 0.0, "states_at_fermi_level_per_eV_per_atom": 0.62, "unenhanced_sommerfeld_coefficient_mJ_per_K2_per_mol_of_atoms": 1.46, "density_g_per_cm3": 4.73, "volume_Å3_per_atom": 24.75, "magnetic_order": "none", "dimensions_of_bonding": 3, "is_polar": false, "nearest_neighbours_Å": {"Ca–Ge": 3.13, "Ca–Ag": 3.17}, "neighbours": {"Ca1": "8 Ag at 3.17 Å and 6 Ca (4 at 3.65 and 2 at 3.72 Å)", "Ca2": "8 Ag (4 at 3.18 and 4 at 3.19 Å) and 6 Ca (4 at 3.65, 1 at 3.72 and 1 at 3.79 Å)", "Ca3": "4 Ge at 3.13 Å, 4 Ag at 3.23 Å and 5 Ca (1 at 3.53 and 4 at 3.65 Å)", "Ag1": "8 Ca (4 at 3.17 and 4 at 3.19 Å) and 6 Ag (4 at 3.65, 1 at 3.68 and 1 at 3.74 Å)", "Ag2": "8 Ca (4 at 3.18 and 4 at 3.23 Å), 5 Ag (4 at 3.65 and 1 at 3.74 Å) and 1 Ge at 3.70 Å", "Ge": "8 Ca at 3.13 Å [cube]"}, "shortest_distances_of_other_pairs_Å": {"Ge–Ge": 3.65}, "lowest_mixture_of_other_formulas": [{"formula": "CaAg", "space_group": "Pnma", "share_of_atoms": 0.4, "formation_energy_eV_per_atom": -0.308, "structure_is_by_analogy": true}, {"formula": "CaAg2", "space_group": "Imma", "share_of_atoms": 0.3, "formation_energy_eV_per_atom": -0.28, "structure_is_from": "the Materials Project"}, {"formula": "Ca2Ge", "space_group": "Pnma", "share_of_atoms": 0.3, "formation_energy_eV_per_atom": -0.723, "structure_is_from": "the Materials Project"}], "energy_above_that_mixture_meV_per_atom": 73}, "notes_on_the_results": {"notes": ["The CaAg in the mixture lies 2 meV per atom below a measured form, which is in space group Cmcm (COD 1509163).", "No lower state came from starting with parallel or opposed spins."]}, "run_times": {"relaxation_and_ground_state": ["The learned potential PET-MAD, first guess at the structure, which DFT may not use (10 atoms): 13 s on 4 vCPUs (AMD EPYC).", "r²SCAN single point, 9 runs (10 atoms): from 10 s (128 k-points, light settings) to 25 s (50 k-points, spin-polarised) on 4 vCPUs (AMD EPYC), summing to 2.4 min.", "r²SCAN single point, 4 runs (20 atoms, spin-polarised, light settings): from 12 s (81 k-points) to 17 s (64 k-points) on 16 vCPUs (AMD EPYC), summing to 58 s.", "r²SCAN relaxation (10 atoms, 144 k-points, 5 steps): 27 s on 4 vCPUs (AMD EPYC).", "r²SCAN single point with band energies (10 atoms, 256 k-points, bands at 124 k-points): 15 s on 16 vCPUs (AMD EPYC).", "Together these used 32 vCPU-minutes."]}}